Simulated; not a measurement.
{"formula": "HfCoZn11", "space_group": "C2/m", "property": "relaxed structure and formation energy", "method": {"name": "r²SCAN", "program": "dft", "known_error": "On magnetic metals in our tests, it missed measured formation enthalpies by 0.08 eV per atom and volumes by 2% on average. Its competing phases and elements may have used any of our builds. Put on one zero, their energies agreed within 0.13 meV per atom in nine of ten, but about one magnetic run in fifty ended in another state."}, "notes": ["A learned potential took the relaxation's first steps, and DFT finished it. No distortion of lower symmetry was looked for, except any that an order of spins or orbitals brings, so the crystal may be unstable against one.", "The values with spin–orbit coupling rest on a further run, with no atom moved and the spins started along c. All the others leave it out.", "The hull is built from a list of measured and predicted phases of these elements, in the same method. Most of those were relaxed by a learned potential and then loosely by DFT, which in a few left the potential's cell as it was.", "In our tests the cohesive energies of 22 transition metals missed by 0.4 eV per atom on average, and a compound carries its elements' errors in proportion.", "The states at the Fermi level are averaged over about 0.1 eV.", "A label such as Zn1 counts that element's sites, in the structure's order.", "The formation energy is relative to hcp Hf, ferromagnetic fcc Co (lower in r²SCAN than its usual form) and hcp Zn.", "Our list of phases has no other structure of this formula, so none was compared.", "r²SCAN puts the magnetic metals Cr, Fe and Co too low in energy beside many of their compounds, so one that has been made can seem unstable, most of all where that element is among its competing phases. In our tests, the formation energies of CoSb, Co₂P, Zr₂Co, HfCo₂, FeGe, FeSi and Cr₃Si lay about 0.1 to 0.2 eV per atom above measured ones, but those of Pt's alloys with Cr or Fe (CrPt₃, FePt, FePt₃ and Fe₃Pt) lay about as far below.", "r²SCAN can give a metal moments that are too large, or that the real one lacks, and can choose the wrong order."], "caution": "Some of these results are doubtful; see the notes after them.", "structure": {"cell": {"a": 4.993, "b": 12.261, "c": 6.484, "beta": 112.12}, "sites": [["Hf", "2a", 0, 0, 0], ["Co", "2c", 0, 0, 0.5], ["Zn", "2d", 0, 0.5, 0.5], ["Zn", "4e", 0.25, 0.25, 0], ["Zn", "8j", 0.1132, 0.3956, 0.2145], ["Zn", "8j", 0.1614, 0.1707, 0.3557]], "relaxed_in": "r²SCAN", "before_relaxation": {"source": "a calculated one from the Alexandria database", "space_group": "C2/m", "cell": {"a": 5.08, "b": 12.389, "c": 6.555, "beta": 111.91}, "sites": [["Hf", "2a", 0, 0, 0], ["Co", "2c", 0, 0, 0.5], ["Zn", "2d", 0, 0.5, 0.5], ["Zn", "4e", 0.25, 0.25, 0], ["Zn", "8j", 0.1147, 0.3958, 0.2139], ["Zn", "8j", 0.159, 0.1695, 0.3546]]}}, "values": {"formation_energy_eV_per_atom": -0.106, "energy_above_hull_meV_per_atom": 21, "cohesive_energy_eV_per_atom": 2.2, "band_gap_eV": 0.0, "states_at_fermi_level_per_eV_per_atom": 0.33, "unenhanced_sommerfeld_coefficient_mJ_per_K2_per_mol_of_atoms": 0.77, "density_g_per_cm3": 8.64, "volume_Å3_per_atom": 14.14, "magnetic_order": "ferromagnetic", "kind_of_order_is_decided_in_this_method": false, "net_moment_μB_per_formula_unit": 1.23, "formation_energy_with_spin_orbit_eV_per_atom": -0.105, "band_gap_with_spin_orbit_eV": 0.0, "states_at_fermi_level_with_spin_orbit_per_eV_per_atom": 0.33, "dimensions_of_bonding": 3, "is_polar": false, "nearest_neighbours_Å": {"Co–Zn": 2.47, "Zn–Zn": 2.48, "Hf–Zn": 2.99}, "neighbours": {"Hf": "18 Zn at 2.99 to 3.31 Å and 2 Co at 3.24 Å", "Co": "10 Zn (4 at 2.47, 2 at 2.50 and 4 at 2.54 Å) and 2 Hf at 3.24 Å [icosahedron]", "Zn1": "8 Zn (4 at 2.48 and 4 at 2.63 Å), 2 Co at 2.50 Å and 2 Hf at 3.26 Å [icosahedron]", "Zn2": "10 Zn at 2.50 to 2.69 Å and 2 Hf at 3.31 Å [icosahedron]", "Zn3": "1 Co at 2.47 Å, 9 Zn at 2.48 to 2.89 Å and 2 Hf at 3.05 and 3.12 Å [distorted icosahedron]", "Zn4": "1 Co at 2.54 Å, 12 Zn at 2.61 to 3.19 Å and 1 Hf at 2.99 Å"}, "lowest_mixture_of_other_formulas": [{"formula": "Hf5Zn39", "space_group": "C2/m", "share_of_atoms": 0.677, "formation_energy_eV_per_atom": -0.155, "structure_is_by_analogy": true}, {"formula": "Co2Zn11", "space_group": "I-43m", "share_of_atoms": 0.212, "formation_energy_eV_per_atom": -0.065, "structure_is_from": "the Materials Project"}, {"formula": "Co2Zn3", "space_group": "P4_132", "share_of_atoms": 0.111, "formation_energy_eV_per_atom": -0.069, "structure_is_from": "our own calculations"}], "energy_above_that_mixture_meV_per_atom": 21}, "notes_on_the_results": {"notes": ["The magnetic order is undecided, since the lowest states are too close to rank with confidence."]}, "run_times": {"relaxation_and_ground_state": ["The learned potential PET-OMat, first guess at the structure, which DFT may not use (13 atoms): 9 s on 4 vCPUs (AMD EPYC).", "r²SCAN single point, 2 runs (13 atoms): 17 s (48 k-points, spin-polarised) and 19 s (192 k-points, light settings) on 4 vCPUs (AMD EPYC).", "r²SCAN single point, 9 runs (spin-polarised): from 15 s (13 atoms, 192 k-points, light settings) to 76 s (26 atoms, 240 k-points) on 16 vCPUs (AMD EPYC), summing to 5.5 min.", "r²SCAN relaxation, 2 runs (240 k-points, spin-polarised): 38 s (13 atoms, 6 steps) and 2.8 min (26 atoms, 5 steps) on 16 vCPUs (AMD EPYC).", "r²SCAN single point with band energies (13 atoms, 480 k-points, bands at 368 k-points, spin-polarised): 65 s on 16 vCPUs (AMD EPYC).", "r²SCAN single point with density of states (13 atoms, 108 k-points, 864-point k-mesh for the density of states, spin-polarised): 25 s on 16 vCPUs (AMD EPYC).", "r²SCAN+SOC single point with density of states (13 atoms, 108 k-points, 864-point k-mesh for the density of states): 89 s on 16 vCPUs (AMD EPYC).", "Together these used 3.2 vCPU-hours."]}}